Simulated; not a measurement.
{"formula": "K3Mg2PuCl9", "space_group": "P-3m1", "property": "magnetic ground state among collinear orders", "method": {"name": "r²SCAN+U (U = 1 eV on Pu)", "program": "dft", "known_error": "Our tests don't give its error for the magnetic order of a compound of Np or Pu, and it can choose the wrong order, or give one to a crystal that really has none."}, "notes": ["The moments are spins alone, and a site's is that within a sphere whose radius is about 0.4 of its atom's shortest bond.", "The values with spin–orbit coupling rest on a further run, with no atom moved and the spins started along c. All the others leave it out. A small change in an actinide's spin doesn't show that the coupling matters little.", "In our tests, r²SCAN+U put plutonium's dihalides, Pu₂Cl₅ and Pu₂Br₅ 40 to 110 meV per atom below mixtures of the metal and the trihalide. That is doubtful, since a study of the phase diagram of Pu and PuCl₃ found no lower chloride (Los Alamos report LADC-5728).", "The moments on plutonium are the spins alone, without the orbital moment, which opposes the spin and is usually as large or larger. The real moments on plutonium, and their order, may be quite different, or they may vanish. With five 5f electrons plutonium's real moment is about 1 μB at most, and with six it is zero, so a larger spin here doesn't mean a larger real moment.", "The ground state's two gaps alone don't show whether spin–orbit coupling has inverted the bands.", "With spin–orbit coupling a gap in r²SCAN+U is usually too narrow, unless the bands are inverted, so it needn't be nearer the real one than the gap without."], "caution": "Some of these results are doubtful; see the notes after them.", "structure": {"cell": {"a": 7.204, "c": 9.368}, "sites": [["K", "1a", 0, 0, 0], ["K", "2d", "1/3", "2/3", 0.2756], ["Mg", "2d", "1/3", "2/3", 0.8433], ["Pu", "1b", 0, 0, 0.5], ["Cl", "3e", 0.5, 0, 0], ["Cl", "6i", 0.1716, 0.8284, 0.6954]], "relaxed_in": "r²SCAN+U (U = 1 eV on Pu)", "starting_structure": "a calculated one from the Alexandria database"}, "values": {"magnetic_order": "ferromagnetic", "kind_of_order_is_decided_in_this_method": false, "net_moment_μB_per_formula_unit": 6.0, "magnetisation_T": 0.17, "site_moments_μB": {"Pu": 5.46}, "with_spin_orbit": {"sizes_of_spin_moments_μB": {"Pu": 5.31}, "net_spin_moment_μB_per_formula_unit": 5.87}, "without_it_on_the_same_k_points": {"sizes_of_spin_moments_μB": {"Pu": 5.46}, "net_spin_moment_μB_per_formula_unit": 6.0}, "list_of_orders": [{"order": "parallel spins", "energy_meV_per_magnetic_atom": 0}, {"order": "spins opposed in none of the Pu–Pu pairs at 7.20 Å and all at 9.37 Å", "energy_meV_per_magnetic_atom": 0.1}, {"order": "spins opposed in half of the Pu–Pu pairs at 7.20 Å and none at 9.37 Å", "energy_meV_per_magnetic_atom": 0.5}, {"order": "spins opposed in half of the Pu–Pu pairs at 7.20 Å and all at 9.37 Å", "energy_meV_per_magnetic_atom": 0.6}, {"order": "spins opposed in all of the Pu–Pu pairs at 7.20 Å and none at 9.37 Å", "energy_meV_per_magnetic_atom": 0.7}]}, "ground_state": {"method": "r²SCAN+U", "program": "dft", "energy_above_hull_meV_per_atom": 60}, "notes_on_the_results": {"notes": ["By their coarse meshes of k-points, the list's energies can be several meV off.", "The magnetic order is undecided, since the lowest states are too close to rank with confidence. One of them has opposed spins and no net moment, and the values are for another. The spins lie 7.2 Å or more apart and hardly couple, so they would be paramagnetic at all but the lowest temperatures.", "This is the lowest state found from six collinear starts. The list's distances and energies, per Pu, are from rougher runs with fewer k-points, on the structure relaxed from parallel spins. With the full k-points, and relaxed only where that promised a gain, the best other state lies 0.1 meV per Pu higher. The gap depends on the order: in r²SCAN+U and on the same k-points, another state, with opposed spins and no net moment, has a gap that is 0.09 eV wider. The list leaves out further states, from +0.7 up.", "An order of the f orbitals shifts atoms by up to 0.02 Å, which is averaged out in the structure that is given.", "The electrons with a U may settle in several states, and this is the lowest that a search found in this cell. The orbitals with a U have less symmetry than the starting structure, and the atoms were free to follow. A run that starts from free atoms' orbitals, with high parallel spins, ends instead in a metal. That lies 23 meV per atom above the lowest state that a search of the orbitals finds, with both on a starting guess that a learned potential had relaxed and DFT hadn't."]}}